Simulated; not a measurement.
{"formula": "As2Te3", "space_group": "P2_1/m", "property": "effective masses", "method": {"name": "r²SCAN+rVV10 without spin–orbit coupling or phonons, as the bare bands' conductivity masses, averaged over each edge's carriers at 300 K", "program": "The DFT code and BoltzTraP2 26.3.1", "known_error": "In our tests against HSE06 with spin–orbit coupling, r²SCAN's mean masses were 8% off for the electrons of 12 semiconductors and 13% off for the holes of nine, which were mostly too light."}, "notes": ["The layers lie in the ab plane.", "A carrier's mass is the harmonic mean over directions.", "The distance to the next band is the least at one k-point, among the states within 0.1 eV of the edge.", "Spin–orbit coupling on its heavy atoms can change the masses markedly.", "Coordinates of k are in the reciprocal axes of the conventional cell.", "The remaining notes are on the crystal's structure and ground state.", "A real form can lie above another if it is made at high pressure or temperature. DFT can also misrank two forms, as r²SCAN puts rutile above anatase, and hcp Co above bcc.", "With spin–orbit coupling a gap in r²SCAN+rVV10 is usually too narrow, so it needn't be nearer the real one than the gap without."], "caution": "Some of these results are doubtful; see the notes after them.", "structure": {"cell": {"a": 7.008, "b": 16.234, "c": 10.328, "beta": 103.06}, "sites": [["As", "2e", 0.386, 0.25, 0.2093], ["As", "2e", 0.6016, 0.25, 0.8171], ["As", "4f", 0.1007, 0.1293, 0.821], ["As", "4f", 0.1053, 0.6209, 0.8076], ["As", "4f", 0.4005, 0.5091, 0.177], ["Te", "2a", 0, 0, 0], ["Te", "2e", 0.208, 0.25, 0.6577], ["Te", "2e", 0.7707, 0.25, 0.3475], ["Te", "2e", 0.9923, 0.25, 0.9927], ["Te", "4f", 0.2181, 0.0007, 0.6581], ["Te", "4f", 0.2716, 0.1243, 0.3479], ["Te", "4f", 0.2895, 0.6249, 0.342], ["Te", "4f", 0.4941, 0.1256, 0.993]], "relaxed_in": "r²SCAN+rVV10", "starting_structure": "a calculated one from the Materials Project"}, "values": {"electron_mass_mₑ": 0.12, "electron_masses_by_direction_mₑ": {"along b": 0.09, "along a": 0.096, "normal to the ab plane": 0.22}, "electron_mass_within_layers_mₑ": 0.093, "electron_density_of_states_mass_mₑ": 0.33, "effective_density_of_conduction_states_at_300_K_per_cm3": 4.7e+18, "conduction_bottom_at": "near k = (0.1, 0.37, −0.41)", "distance_to_the_next_conduction_band_eV": 0.04, "hole_mass_mₑ": 0.3, "hole_masses_by_direction_mₑ": {"at 22° from [101]": 0.19, "along [10−1]": 0.41, "along b": 0.44}, "hole_mass_within_layers_mₑ": 0.32, "hole_density_of_states_mass_mₑ": 0.96, "effective_density_of_valence_states_at_300_K_per_cm3": 2.4e+19, "valence_top_at": "near k = (0.14, 0.41, −0.48)", "distance_to_the_next_valence_band_eV": 0.0}, "measured": ["Measured on As2Te3 (C2/m): electron mass 0.36 m_e (300 K).", "Measured on As2Te3 (monoclinic, P21/c): hole mass 0.5 m_e (density-of-states)."], "ground_state": {"method": "r²SCAN+rVV10", "program": "dft", "energy_above_hull_meV_per_atom": 16, "magnetic_order": "none"}, "notes_on_the_results": {"notes": ["With spin–orbit coupling the conduction bottom is at Γ, so the electrons' masses may differ from these.", "The remaining notes are on the crystal's structure and ground state.", "The crystal lies 16 meV per atom above another structure of this formula, a measured one (COD 9017478) in space group C2/m, whose strongest bonds, judged by their lengths, form chains.", "The ground state's band edges weren't searched for again with spin–orbit coupling, so its gap with that may be too wide.", "In r²SCAN+rVV10, a gap as narrow as this crystal's is often half the real one, or less."]}, "run_times": {"this_property": ["r²SCAN+rVV10 single point with band energies, 7 runs (40 atoms, 24 k-points): from 21 s (bands at 2 k-points) to 4.8 min (bands at 320 k-points) on 16 vCPUs (AMD EPYC), summing to 21 min.", "BoltzTraP2, band interpolation and Boltzmann transport (40 atoms, 13 bands, 609 irreducible k-points): 8 s on 4 vCPUs (Intel Xeon).", "Together these used 5.7 vCPU-hours."]}}